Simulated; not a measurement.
{"formula": "Na3TiF7", "space_group": "Cm", "property": "spin–orbit splittings at the band edges", "method": {"name": "r²SCAN with spin–orbit coupling", "program": "dft", "known_error": "In our tests on 11 semiconductors with no atom heavier than tellurium, r²SCAN's split-off energies were typically 5% under the measured ones (in Carrier and Wei, arXiv:cond-mat/0403409), while its gaps are usually too narrow, and its spin splittings have had only one test against measurement (Sakano et al., arXiv:1205.3005)."}, "notes": ["The bands, and so the gap, were made self-consistent with spin–orbit coupling, with no atom moved.", "Coordinates of k are in the reciprocal axes of the conventional cell.", "The remaining notes are on the crystal's structure and ground state.", "The gap of a halide in r²SCAN is typically 25 to 35% too narrow, by our tests."], "structure": {"cell": {"a": 7.416, "b": 7.566, "c": 5.955, "beta": 123.63}, "sites": [["Na", "2a", 0, 0, 0], ["Na", "4b", 0.0228, 0.2684, 0.5503], ["Ti", "2a", 0.4678, 0, 0.0132], ["F", "2a", 0.1484, 0, 0.7552], ["F", "2a", 0.3617, 0, 0.2477], ["F", "2a", 0.6546, 0, 0.882], ["F", "4b", 0.1687, 0.3352, 0.287], ["F", "4b", 0.3927, 0.2245, 0.8233]], "relaxed_in": "r²SCAN", "starting_structure": "a calculated one from the Alexandria database"}, "values": {"r²SCAN_gap_without_the_coupling_eV": 4.5, "r²SCAN_gap_with_the_coupling_eV": 4.5, "valence_top_at": "zone-boundary point k = (0, 0, 0.5)", "conduction_bottom_at": "zone-boundary point k = (0, 0, 0.5)", "valence_spin_splitting_meV": 0, "valence_spin_splitting_coefficient_α_eV_Å": "under 0.05", "conduction_spin_splitting_meV": 3, "conduction_spin_splitting_coefficient_α_eV_Å": "under 0.05"}, "ground_state": {"method": "r²SCAN", "program": "dft", "energy_above_hull_meV_per_atom": 48, "magnetic_order": "none"}, "notes_on_the_results": {"notes": ["Without the coupling, neither edge is a threefold level that lies clear of the other bands, so no split-off energy is given.", "Spins at the valence edge: the band's two branches lie within 1 meV of each other. Near the zone-boundary point k = (0, 0, 0.5) they have no splitting that is linear in k, or one with a coefficient under 0.05 eV Å. The fit gives about 0.006, which is too small to be resolved here.", "Spins at the conduction edge: the band's two branches lie 3.3 meV apart. The edge lies 0.069 Å⁻¹ from the zone-boundary point k = (0, 0, 0.5), where time reversal makes them meet, and under 1 meV lower than the band there. Near that point they have no splitting that is linear in k, or one with a coefficient under 0.05 eV Å. The fit gives about 0.024, which is too small to be resolved here."]}, "run_times": {"this_property": ["r²SCAN+SOC single point with band energies (11 atoms, 75 k-points, with a search for the band edges over many further k-points): 29 s on 16 vCPUs (Intel Xeon)."]}}